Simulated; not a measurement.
{"formula": "La3SbAs", "space_group": "Pnma", "property": "Bader charges", "method": {"name": "r²SCAN+rVV10, with Bader's analysis of the density", "program": "our DFT code", "known_error": "In our tests on over 100 crystals, our DFT code's and VASP's mean charges of an element differed by 0.01 e in the median, and by about 0.3 e at most, in perchlorates, where our DFT code's match a calculation with all the electrons."}, "notes": ["Sites are numbered by element in the order of the structure's list, and are given only where an element's atoms differ by 0.05 e or more.", "A Bader charge is not an oxidation state: in a salt it's usually smaller, and in an alloy it also counts how the atoms share the space.", "Our own script averages the atoms' charges, and gives any maximum of the density on a bond between two like atoms of a non-metal or metalloid to those atoms.", "Electrons between the atoms, as in an electride, count as an atom's unless the density has a maximum there.", "The values leave out spin–orbit coupling."], "caution": "The crystal's structure or ground state is in some doubt; see the notes after the results.", "values": {"mean_charges_e": {"La": 1.23, "Sb": -1.81, "As": -1.87}, "charges_of_unlike_sites_e": {"La1": 1.24, "La2": 1.12, "La3": 1.32}, "mean_basin_volumes_Å3": {"La": 27.3, "Sb": 42.3, "As": 34.9}}, "structure": {"cell": {"a": 8.538, "b": 4.455, "c": 16.742}, "sites": [["La", "4c", 0.0028, 0.25, 0.104], ["La", "4c", 0.1384, 0.25, 0.5512], ["La", "4c", 0.339, 0.25, 0.787], ["Sb", "4c", 0.3733, 0.25, 0.1999], ["As", "4c", 0.2186, 0.25, 0.9557]], "relaxed_in": "r²SCAN+rVV10", "starting_structure": "a calculated one from the Alexandria database"}, "ground_state": {"method": "r²SCAN+rVV10", "program": "our DFT code", "energy_above_hull_meV_per_atom": 46, "magnetic_order": "antiferromagnetic", "kind_of_order_is_decided_in_this_method": false}, "notes_on_the_results": {"notes": ["The remaining notes are on the crystal's structure and ground state.", "The magnetic order is undecided, since the lowest states are too close to rank with confidence. Only some starts reach its moments, and DFT often gives such a metal moments that the real one lacks, so this one's may not be real."]}, "run_times": {"this_property": ["Our DFT code, r²SCAN+rVV10 single point with Bader charges (20 atoms, 144 k-points, spin-polarised): 4.5 min on 16 vCPUs (AMD EPYC)."]}}